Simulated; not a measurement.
{"formula": "Cs3VS4", "space_group": "Pnma", "property": "electric field gradients and quadrupole couplings", "method": {"name": "r²SCAN+rVV10", "program": "dft", "known_error": "In our tests on 74 crystals, 83 quadrupole couplings of various elements lay typically 10% from the measured ones, and within 25% four times in five, though small ones can be far off."}, "notes": ["The gradients are for atoms at rest. Vzz is the tensor's principal value of largest size. A coupling is the size of eQVzz/h, for the isotope's tabulated quadrupole moment Q (Stone, IAEA, INDC(NDS)-0833, 2021). A site's number counts its element's sites in the structure's order.", "The remaining notes are on the crystal's structure and ground state.", "The gap in r²SCAN+rVV10 is typically 20 to 30% too narrow, by our tests."], "structure": {"cell": {"a": 9.702, "b": 11.416, "c": 9.687}, "sites": [["Cs", "4c", 0.1523, 0.25, 0.0913], ["Cs", "8d", 0.0425, 0.5387, 0.2926], ["V", "4c", 0.2231, 0.25, 0.5193], ["S", "4c", 0.0167, 0.25, 0.4362], ["S", "4c", 0.2122, 0.25, 0.7404], ["S", "8d", 0.1716, 0.5943, 0.9537]], "relaxed_in": "r²SCAN+rVV10", "starting_structure": "a measured one from the Crystallography Open Database"}, "values": {"sites": {"Cs1": {"Vzz_1e21_V_per_m2": 8.93, "asymmetry": 0.3, "isotope": "133Cs", "quadrupole_coupling_size_MHz": 0.741, "highest_NQR_line_MHz": 0.157}, "Cs2": {"Vzz_1e21_V_per_m2": 5.13, "asymmetry": 0.19, "isotope": "133Cs", "quadrupole_coupling_size_MHz": 0.425, "highest_NQR_line_MHz": 0.091}, "V": {"Vzz_1e21_V_per_m2": -0.59, "asymmetry": 0.55, "Vzz_axis": "along b", "isotope": "51V", "quadrupole_coupling_size_MHz": 0.746, "highest_NQR_line_MHz": 0.155}, "S1": {"Vzz_1e21_V_per_m2": 1.53, "asymmetry": 0.15, "isotope": "33S", "quadrupole_coupling_size_MHz": 2.56, "highest_NQR_line_MHz": 1.29}, "S2": {"Vzz_1e21_V_per_m2": 1.76, "asymmetry": 0.43, "isotope": "33S", "quadrupole_coupling_size_MHz": 2.95, "highest_NQR_line_MHz": 1.52}, "S3": {"Vzz_1e21_V_per_m2": 0.99, "asymmetry": 0.13, "isotope": "33S", "quadrupole_coupling_size_MHz": 1.66, "highest_NQR_line_MHz": 0.833}}}, "ground_state": {"method": "r²SCAN+rVV10", "program": "dft", "energy_above_hull_meV_per_atom": 0, "magnetic_order": "none"}, "notes_on_the_results": {"notes": ["By Löwdin's projections, V's d orbitals hold 3.69 electrons, and dxy + dx²−y² − (dxz + dyz)/2 − dz² is −0.02, with z along the axis of Vzz. These counts move charge from anions to cations, so they compare only between sites with like neighbours, and to about 0.03 electron. A positive imbalance makes Vzz more positive, but uneven p orbitals, which aren't counted, often outweigh it."]}, "run_times": {"this_property": ["r²SCAN+rVV10 single point with electric field gradients (32 atoms, 36 k-points): 27 s on 16 vCPUs (AMD EPYC).", "r²SCAN+rVV10 single point (32 atoms, 36 k-points): 31 s on 16 vCPUs (AMD EPYC).", "Together these used 15 vCPU-minutes."]}}